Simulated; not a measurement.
{"formula": "BaMg2Si2", "space_group": "I4/mmm", "property": "Seebeck coefficient against doping and temperature", "of": {"carriers": "electrons"}, "method": {"name": "Boltzmann equation at a constant relaxation time, on r²SCAN's bands with spin–orbit coupling", "program": "The DFT code and BoltzTraP2 26.3.1", "known_error": "In our tests on six undoped semimetals at 300 K, it had the wrong sign in four, and missed the measured coefficients by 9 to 177 μV/K. In later tests with the DFT code on ScAs and WSi₂, whose bands overlap by over 1 eV, it had the right signs, and missed their small coefficients by up to 7 μV/K. Our only test on a doped crystal whose bands overlap by over 0.1 eV in r²SCAN was Cu₃SbSe₄, which is really a semiconductor, and there it missed measured coefficients by up to 340 μV/K."}, "notes": ["BoltzTraP2 interpolated the bands from 738 k-points that symmetry leaves distinct, and misses further points near the edges by about 3 meV.", "Each mass is that of one parabolic band with as many electrons and the same conductivity or Seebeck coefficient. Those are of the electrons alone, and count the undoped crystal's own among them.", "The values without an axis are for grains of all orientations side by side.", "While one sign of carrier conducts, the coefficient depends on how the relaxation time changes with energy, and not on its length. The second set of values has scattering in proportion to the density of states, which in doped crystals missed measurements by more, nearly always falling short, and sometimes had the wrong sign. Among undoped semimetals it had the measured sign in CoSi, NbP, NbAs, TaAs and ScAs, but on r²SCAN's bands not in Fe₂VAl.", "Doping only moves the Fermi level in the static crystal's bands, which is crude at 10²¹ per cm³. Phonon drag and polarons are left out, and whether the crystal can be so doped or so heated isn't calculated."], "caution": "Some of these results are doubtful; see the notes after them.", "structure": {"cell": {"a": 4.652, "c": 11.024}, "sites": [["Ba", "2a", 0, 0, 0], ["Mg", "4d", 0, 0.5, 0.25], ["Si", "4e", 0, 0, 0.3878]], "relaxed_in": "r²SCAN", "starting_structure": "a measured one from the Crystallography Open Database"}, "values": {"net_doping_per_cm3": [1e+18, 1e+19, 1e+20, 1e+21], "seebeck_coefficient_microvolt_per_K": {"300 K": [2, 2, 1, -22], "600 K": [-1, -1, -5, -45], "900 K": [-11, -11, -16, -58]}, "seebeck_coefficient_with_scattering_by_density_of_states_microvolt_per_K": {"300 K": [9, 9, 9, 9], "600 K": [15, 15, 16, 15], "900 K": [18, 18, 18, 11]}, "seebeck_coefficient_by_axis_microvolt_per_K": {"a": {"300 K": [2, 2, 1, -8], "600 K": [4, 4, 2, -13], "900 K": [8, 7, 5, -12]}, "c": {"300 K": [4, 4, 2, -57], "600 K": [-17, -17, -26, -109], "900 K": [-56, -57, -67, -132]}}, "conductivity_over_relaxation_time_1e18_per_ohm_m_s": {"300 K": [78, 78, 78, 88], "600 K": [82, 82, 82, 96], "900 K": [90, 90, 91, 110]}, "conductivity_over_relaxation_time_by_axis_1e18_per_ohm_m_s": {"a": {"300 K": [89, 89, 89, 94], "600 K": [92, 92, 92, 96], "900 K": [97, 97, 96, 98]}, "c": {"300 K": [56, 56, 56, 77], "600 K": [63, 63, 63, 97], "900 K": [78, 78, 80, 120]}}, "undoped_seebeck_coefficient_microvolt_per_K": {"300 K": 2, "600 K": -1, "900 K": -11}, "undoped_seebeck_coefficient_with_scattering_by_density_of_states_microvolt_per_K": {"300 K": 9, "600 K": 15, "900 K": 18}, "undoped_seebeck_coefficient_by_axis_microvolt_per_K": {"a": {"300 K": 2, "600 K": 4, "900 K": 8}, "c": {"300 K": 4, "600 K": -17, "900 K": -56}}, "undoped_conductivity_over_relaxation_time_1e18_per_ohm_m_s": {"300 K": 78, "600 K": 82, "900 K": 90}, "undoped_conductivity_over_relaxation_time_by_axis_1e18_per_ohm_m_s": {"a": {"300 K": 89, "600 K": 92, "900 K": 97}, "c": {"300 K": 56, "600 K": 63, "900 K": 78}}, "undoped_carriers_of_each_sign_per_cm3": {"300 K": 4.1e+20, "600 K": 4.6e+20, "900 K": 5.7e+20}, "fermi_level_above_the_conduction_band_bottom_eV": {"300 K": [0.35, 0.36, 0.37, 0.5], "600 K": [0.35, 0.35, 0.36, 0.48], "900 K": [0.34, 0.34, 0.35, 0.46]}, "conductivity_mass_in_electron_masses": {"300 K": [0.32, 0.32, 0.33, 0.42], "600 K": [0.35, 0.35, 0.35, 0.42], "900 K": [0.38, 0.38, 0.39, 0.43]}, "seebeck_mass_in_electron_masses": {"300 K": [0.85, 0.85, 0.86, 1.5], "600 K": [0.99, 0.99, 1.0, 1.6], "900 K": [1.2, 1.2, 1.3, 1.7]}, "highest_power_factor_over_relaxation_time_1e10_W_per_m_K2_s": {"300 K": 4.4, "600 K": 20, "900 K": 36}, "doping_at_that_power_factor_per_cm3": {"300 K": 1e+21, "600 K": 1e+21, "900 K": 1e+21}, "seebeck_coefficient_at_that_power_factor_microvolt_per_K": {"300 K": -22, "600 K": -45, "900 K": -58}, "overlap_of_these_bands_eV": 0.62}, "ground_state": {"method": "r²SCAN", "program": "dft", "energy_above_hull_meV_per_atom": 0, "magnetic_order": "none"}, "notes_on_the_results": {"notes": ["The undoped crystal's own electrons and holes change the coefficient by 10 μV/K or more up to 10²¹ per cm³ at 300 K, up to 10²¹ at 600 K and up to 10²¹ at 900 K, and the second set's often at heavier doping and lower temperature too. Those values, of which some even have their sign reversed, hang on the overlap, and on giving electrons and holes the same relaxation time. r²SCAN can close a real gap. HSE06 gives these bands no gap.", "The bands have an overlap of 0.62 eV, against an overlap of 0.63 eV without spin–orbit coupling. A narrow gap or an overlap can change much with the method, and these results with it.", "Within 0.3 eV of their bottom, the conduction bands have minima at a point near k = (0, 0, 0.52) (2 valleys) and at the zone-boundary point k = (0.5, 0.5, 0.5) (2 valleys, 0.29 eV higher). Here k is in the reciprocal axes of the conventional cell. Valleys with a barrier of under 15 meV between them count as one.", "If the real crystal has a gap, even HSE06 may leave it too narrow or closed, since the structure was relaxed without one, which can move the bonds that set it.", "The undoped values hang on the overlap, and the coefficient above all on the assumption that electrons and holes have the same relaxation time. At 600 and 900 K the two sets disagree even in its sign, so the bands alone don't settle it.", "The highest power factor is sought among the dopings of 10¹⁷ to 10²¹ per cm³ that give the coefficient the carriers' own sign, and leave the Fermi level within 0.5 eV of the overlap. At 300, 600 and 900 K it is still rising at one of those limits. At 300, 600 and 900 K its coefficient is under 100 μV/K in size, so the carriers' own conduction of heat would leave a poor thermoelectric.", "The remaining notes are on the crystal's structure and ground state.", "Learned potentials relaxed some other structures of this formula and put them higher, and DFT didn't calculate them, so one may still be lower."]}, "run_times": {"this_property": ["r²SCAN+SOC single point with band energies, 4 runs (5 atoms, 512 k-points): from 10 s (bands at 48 k-points) to 20 s (bands at 258 k-points) on 16 vCPUs (AMD EPYC), summing to 65 s.", "BoltzTraP2, band interpolation and Boltzmann transport (5 atoms, 5 bands, 738 irreducible k-points): 20 s on 4 vCPUs (Intel Xeon).", "BoltzTraP2, band interpolation and search for valleys (5 atoms, 5 bands, 738 irreducible k-points): 20 s on 4 vCPUs (AMD EPYC).", "Together these used 20 vCPU-minutes."]}}